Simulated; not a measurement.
{"formula": "Mg2ZnSnF8", "space_group": "Cmmm", "property": "refractive index and optical absorption", "method": {"name": "r²SCAN by independent particles, moved to HSE06's gap, without excitons, local fields, phonons or spin–orbit coupling", "program": "dft", "known_error": "In our tests on 54 crystals with direct gaps over 1.2 eV, it missed the refractive index measured below the gap by 3% on average, while Abbe numbers were about a quarter too high, and absorption near the edge was often only half the measured."}, "notes": ["The onsets rest on HSE06's gap, which is too narrow in such halides, and leave out excitons, which lower a real edge and so take back part of that error. In our tests on five, that gap lay from 1.5 eV under the measured edge of absorption to 0.3 above it.", "Coordinates of k are in the reciprocal axes of the conventional cell.", "The remaining notes are on the crystal's structure and ground state.", "The gap of a halide in r²SCAN is typically 25 to 35% too narrow, by our tests."], "values": {"refractive_index_at_long_wavelengths": 1.6, "electronic_permittivity": 2.55, "refractive_index_at_589_nm": 1.62, "refractive_index_at_589_nm_by_polarisation": {"along a": 1.61, "along b": 1.61, "along c": 1.64}, "birefringence_at_long_wavelengths": 0.028, "birefringence_at_589_nm": 0.029, "abbe_number": 29, "onset_of_direct_absorption_at_1_per_μm_eV": 5.06, "onset_above_band_gap_eV": 0.26, "onset_of_direct_absorption_at_10_per_μm_eV": 5.19, "direct_absorption_at_589_nm_per_μm": 0, "efficiency_of_an_ideal_solar_cell_0.5_μm_thick_by_direct_absorption_percent": 0.0}, "structure": {"cell": {"a": 6.832, "b": 6.98, "c": 6.494}, "sites": [["Mg", "4k", 0, 0, 0.2362], ["Zn", "2b", 0.5, 0, 0], ["Sn", "2c", 0.5, 0, 0.5], ["F", "4i", 0, 0.1946, 0], ["F", "4j", 0, 0.1689, 0.5], ["F", "8o", 0.2877, 0, 0.216]], "relaxed_in": "r²SCAN", "starting_structure": "a calculated one from the Alexandria database"}, "ground_state": {"method": "r²SCAN", "program": "dft", "energy_above_hull_meV_per_atom": 103, "magnetic_order": "none"}, "notes_on_the_results": {"notes": ["Every transition is moved up by 0.86 eV, which makes the least direct gap 5.06 eV, as in HSE06. The band gap in HSE06 is 4.79 eV, and without phonons nothing is absorbed between the two.", "The transition across r²SCAN's least direct gap, at the zone-boundary point k = (0.5, 0.5, 0), is allowed: its Kane energy 2|p|²/m is 1.95 eV, as a mean over polarisations (3.1 along a, 2.8 along b and 0.00 along c).", "Some polarisation reaches 1 per μm at 5.06 eV, and at 5.22 eV all of them do, a spread of 0.16 eV. By axis, it is first reached at 5.06 eV along a, 5.06 eV along b and 5.22 eV along c.", "Up to 12 eV, the mean ε₂, smoothed by 0.1 eV, has peaks of 3.1 at 5.8 eV and 1.6 at 10.4 eV."]}, "run_times": {"this_property": ["HSE06 single point with band energies (12 atoms, 32 k-points, bands at 2 k-points): 10 s on 16 vCPUs (AMD EPYC).", "r²SCAN single point with independent-particle optics (12 atoms, 96 k-points, 48-point k-mesh for the optics, 86 bands, k·p interpolation between the k-points): 36 s on 4 vCPUs (AMD EPYC).", "r²SCAN single point with independent-particle optics (12 atoms, 96 k-points, 1 k-point for the optics, 21 empty bands): 12 s on 4 vCPUs (AMD EPYC).", "Together these used 5.9 vCPU-minutes."]}}